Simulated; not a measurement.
{"formula": "Li2MoO4", "space_group": "R-3", "property": "formation and cohesive energy", "units": {"formation energy": "eV per atom", "cohesive energy": "eV per atom"}, "notes": ["The measured volume is a single paper's, mostly at room temperature, and other papers' can differ from it by 1 or 2%.", "These energies are for 0 K, without zero-point motion, and without spin–orbit coupling unless their method names it.", "The starting structure is a measured one from the Crystallography Open Database, with 42 atoms in the primitive cell.", "The ground states with a U are in PBE+U (U = 4.38 eV on Mo).", "A method without structure_from relaxed the crystal itself. Its time sums all of its runs on this crystal, with any search of magnetic orders. A method with structure_from starts from that ground state, whose runs its time leaves out, and so does one with relaxed_again_from, which then relaxes the crystal by its own method. Runs on elements and free atoms, which many crystals share, are mostly left out too. Machines differ, so like runs' times can differ severalfold. K-points are counted before symmetry."], "calculated": {"the local density approximation": [{"method": "LDA", "program": "our DFT code", "notes": ["Its PAW files were made for PBE, and in tests two programs' LDA formation energies typically differed by 0.01 eV per atom, and by 0.02 in oxides."], "values": {"formation energy": -2.392}, "volume_above_measured_percent": -6.2, "vCPU_hours": 0.38, "longest_run": "Our DFT code, LDA relaxation (42 atoms, 3×3×3 k-mesh, 6 steps): 18 s on 16 vCPUs (Intel Xeon)"}], "GGAs": [{"method": "BLYP", "program": "our DFT code", "values": {"formation energy": -2.399}, "volume_above_measured_percent": 6.0, "vCPU_hours": 0.31, "longest_run": "Our DFT code, BLYP relaxation (42 atoms, 3×3×3 k-mesh, 6 steps): 19 s on 16 vCPUs (Intel Xeon)"}, {"method": "PBE", "program": "our DFT code", "values": {"formation energy": -2.206}, "volume_above_measured_percent": 3.9, "vCPU_hours": 0.31, "longest_run": "Our DFT code, PBE single point with band energies (42 atoms, 3×3×3 k-mesh, bands at 50 k-points): 23 s on 16 vCPUs (Intel Xeon)"}, {"method": "PBEsol", "program": "our DFT code", "values": {"formation energy": -2.195}, "volume_above_measured_percent": -0.1, "vCPU_hours": 0.39, "longest_run": "Our DFT code, PBEsol single point (42 atoms, 80 k-points): 26 s on 16 vCPUs (Intel Xeon)"}, {"method": "revPBE", "program": "our DFT code", "values": {"formation energy": -2.119}, "volume_above_measured_percent": 8.9, "vCPU_hours": 0.43, "longest_run": "Our DFT code, revPBE single point with band energies (42 atoms, 3×3×3 k-mesh, bands at 47 k-points): 30 s on 16 vCPUs (Intel Xeon)"}, {"method": "RPBE", "program": "our DFT code", "values": {"formation energy": -2.128}, "volume_above_measured_percent": 9.7, "vCPU_hours": 0.28, "longest_run": "Our DFT code, RPBE single point with band energies (42 atoms, 3×3×3 k-mesh, bands at 50 k-points): 16 s on 16 vCPUs (Intel Xeon)"}], "GGAs with dispersion forces": [{"method": "BEEF-vdW", "program": "VASP 6.6.1", "values": {"formation energy": -2.254}, "volume_above_measured_percent": 5.0}, {"method": "optB86b-vdW", "program": "VASP 6.6.1", "values": {"formation energy": -2.293}, "volume_above_measured_percent": 0.9}, {"method": "optB88-vdW", "program": "VASP 6.6.1", "values": {"formation energy": -2.393}, "volume_above_measured_percent": 0.8}, {"method": "PBE+D3", "program": "our DFT code", "values": {"formation energy": -2.199}, "volume_above_measured_percent": -0.3, "vCPU_hours": 0.4, "longest_run": "Our DFT code, PBE+D3 single point with band energies (42 atoms, 3×3×3 k-mesh, bands at 48 k-points): 28 s on 16 vCPUs (Intel Xeon)"}, {"method": "rev-vdW-DF2", "program": "VASP 6.6.1", "values": {"formation energy": -2.295}, "volume_above_measured_percent": 1.1}, {"method": "revPBE+D3", "program": "our DFT code", "values": {"formation energy": -2.104}, "volume_above_measured_percent": 0.0, "vCPU_hours": 0.47, "longest_run": "Our DFT code, revPBE+D3 single point with band energies (42 atoms, 3×3×3 k-mesh, bands at 47 k-points): 35 s on 16 vCPUs (Intel Xeon)"}, {"method": "rVV10", "program": "VASP 6.6.1", "values": {"formation energy": -2.341}, "volume_above_measured_percent": 0.8}, {"method": "vdW-DF-cx", "program": "VASP 6.6.1", "values": {"formation energy": -2.217}, "volume_above_measured_percent": 2.2}, {"method": "vdW-DF2", "program": "VASP 6.6.1", "values": {"formation energy": -2.543}, "volume_above_measured_percent": 4.5}, {"method": "vdW-DF3-opt2", "program": "VASP 6.6.1", "values": {"formation energy": -2.317}, "volume_above_measured_percent": 0.1}], "meta-GGAs": [{"method": "LAK", "program": "VASP 6.6.1", "values": {"formation energy": -2.398}, "volume_above_measured_percent": -0.6}, {"method": "MS2", "program": "VASP 6.6.1", "values": {"formation energy": -2.194}, "volume_above_measured_percent": -0.8}, {"method": "r²SCAN", "program": "our DFT code", "values": {"formation energy": -2.323, "cohesive energy": 5.2}, "volume_above_measured_percent": -0.5, "vCPU_hours": 0.35, "longest_run": "Our DFT code, r²SCAN single point with band energies (42 atoms, 3×3×3 k-mesh, bands at 48 k-points): 19 s on 16 vCPUs (Intel Xeon)"}, {"method": "r²SCAN", "program": "VASP 6.6.1", "values": {"formation energy": -2.331, "cohesive energy": 5.19}, "volume_above_measured_percent": -0.1}, {"method": "r²SCAN+D3", "program": "our DFT code", "values": {"formation energy": -2.324}, "volume_above_measured_percent": -2.3, "vCPU_hours": 0.5, "longest_run": "Our DFT code, r²SCAN+D3 single point with band energies (42 atoms, 3×3×3 k-mesh, bands at 48 k-points): 42 s on 16 vCPUs (Intel Xeon)"}, {"method": "r²SCAN+D4", "program": "our DFT code", "values": {"formation energy": -2.341}, "volume_above_measured_percent": -1.7, "vCPU_hours": 0.43, "longest_run": "Our DFT code, r²SCAN+D4 single point (42 atoms, 80 k-points): 23 s on 16 vCPUs (AMD EPYC)"}, {"method": "r²SCAN+rVV10", "program": "our DFT code", "values": {"formation energy": -2.328, "cohesive energy": 5.28}, "volume_above_measured_percent": -2.1, "vCPU_hours": 0.38, "longest_run": "Our DFT code, r²SCAN+rVV10 single point with band energies (42 atoms, 3×3×3 k-mesh, bands at 23 k-points): 19 s on 16 vCPUs (AMD EPYC)"}, {"method": "SCAN", "program": "VASP 6.6.1", "values": {"formation energy": -2.343}, "volume_above_measured_percent": -1.1}], "functionals with a Hubbard U": [{"method": "PBE+U", "program": "our DFT code", "is_fitted_to_such_measurements": true, "notes": ["The reference energies of O₂, F₂, Cl₂ and each metal with a U, and most values of U, were fitted to measured formation enthalpies, which may have included this crystal's."], "values": {"formation energy": -2.267}, "volume_above_measured_percent": 4.0, "vCPU_hours": 0.47, "longest_run": "Our DFT code, PBE+U single point with band energies (42 atoms, 80 k-points, bands at 19 k-points): 26 s on 16 vCPUs (AMD EPYC)"}], "hybrid functionals": [{"method": "B3LYP", "program": "our DFT code", "values": {"formation energy": -2.418}, "volume_above_measured_percent": 2.3, "vCPU_hours": 1.3, "longest_run": "Our DFT code, B3LYP relaxation (42 atoms, 2×2×2 k-mesh, 5 steps): 1.7 min on 16 vCPUs (Intel Xeon)"}, {"method": "HSE06", "program": "our DFT code", "values": {"formation energy": -2.194}, "volume_above_measured_percent": 0.6, "vCPU_hours": 1.2, "longest_run": "Our DFT code, HSE06 single point with band energies (42 atoms, 3×3×3 k-mesh, bands at 2 k-points): 1.7 min on 16 vCPUs (Intel Xeon)"}, {"method": "HSE06+D3", "program": "our DFT code", "values": {"formation energy": -2.162}, "volume_above_measured_percent": -3.8, "vCPU_hours": 1.2, "longest_run": "Our DFT code, HSE06 single point with band energies (42 atoms, 3×3×3 k-mesh, bands at 2 k-points): 89 s on 16 vCPUs (Intel Xeon)"}, {"method": "HSEsol", "program": "our DFT code", "values": {"formation energy": -2.205}, "volume_above_measured_percent": -2.3, "vCPU_hours": 2.8, "longest_run": "Our DFT code, HSEsol relaxation (42 atoms, 2×2×2 k-mesh, 5 steps): 5.8 min on 16 vCPUs (Intel Xeon)"}, {"method": "PBE0", "program": "our DFT code", "values": {"formation energy": -2.203}, "volume_above_measured_percent": 0.5, "vCPU_hours": 1.2, "longest_run": "Our DFT code, PBE0 relaxation (42 atoms, 2×2×2 k-mesh, 6 steps): 77 s on 16 vCPUs (Intel Xeon)"}, {"method": "r²SCAN0", "program": "our DFT code", "values": {"formation energy": -2.284}, "volume_above_measured_percent": -2.2, "vCPU_hours": 1.2, "longest_run": "Our DFT code, r²SCAN0 relaxation (42 atoms, 2×2×2 k-mesh, 5 steps): 99 s on 16 vCPUs (AMD EPYC)"}, {"method": "r²SCANh", "program": "our DFT code", "values": {"formation energy": -2.307}, "volume_above_measured_percent": -1.1, "vCPU_hours": 1.1, "longest_run": "Our DFT code, r²SCANh single point with band energies (42 atoms, 3×3×3 k-mesh, bands at 2 k-points): 88 s on 16 vCPUs (Intel Xeon)"}]}, "without_a_value": [{"methods": ["AM05 in VASP"], "why": "It gave no result. The electrons did not reach self-consistency."}, {"methods": ["revTPSS in VASP"], "why": "Our set-up doesn't run it."}, {"methods": ["OFR2 in VASP"], "why": "Our set-up doesn't run it."}]}